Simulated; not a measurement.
{"formula": "Cs2SrU3S8", "space_group": "R3m", "property": "refractive index and optical absorption", "method": {"name": "r²SCAN+rVV10 by independent particles, moved to HSE06's gap, without excitons, local fields, phonons or spin–orbit coupling", "program": "dft", "known_error": "We have no test on magnets, and in our tests on 54 other crystals with direct gaps over 1.2 eV, it missed the refractive index measured below the gap by 3% on average."}, "notes": ["Spin–orbit coupling, which is left out, splits a partly filled f shell, and may change the gap and this spectrum markedly.", "The onsets share the error of HSE06's gap. We have no test on such magnets, and in our tests on four magnetic dioxides of actinides HSE06 missed the measured gap by 0.3 eV on average.", "Coordinates of k are in the reciprocal axes of the conventional cell.", "The remaining notes are on the crystal's structure and ground state.", "A partly filled 5f shell has several states in r²SCAN, and a calculation can end in one that is up to 0.1 eV per atom above the lowest, with another gap and another ranking of the magnetic orders.", "The ground state's moments on uranium are the spins alone, without the orbital moments that spin–orbit coupling brings. The real moments on uranium, and their order, may be quite different, or they may vanish.", "r²SCAN puts the filled 5f levels of uranium too high and the empty ones too low, so the real gap may be much wider than r²SCAN's.", "r²SCAN+rVV10 can choose the wrong magnetic order, or give one to a crystal that really has none."], "caution": "Some of these results are doubtful; see the notes after them.", "structure": {"cell": {"a": 8.232, "c": 25.338}, "sites": [["Cs", "3a", 0, 0, 0], ["Cs", "3a", 0, 0, 0.3476], ["Sr", "3a", 0, 0, 0.5092], ["U", "9b", 0.165, 0.835, 0.831], ["S", "3a", 0, 0, 0.2172], ["S", "3a", 0, 0, 0.7754], ["S", "9b", 0.1585, 0.8415, 0.1095], ["S", "9b", 0.1841, 0.8159, 0.5565]], "relaxed_in": "r²SCAN+rVV10", "starting_structure": "a calculated one from the Alexandria database"}, "values": {"refractive_index_at_long_wavelengths": 2.14, "electronic_permittivity": 4.58, "refractive_index_at_589_nm": 2.4, "refractive_index_at_589_nm_by_polarisation": {"across c": 2.61, "along c": 1.9}, "birefringence_at_long_wavelengths": 0.405, "birefringence_at_589_nm": 0.706, "abbe_number": null, "onset_of_direct_absorption_at_1_per_μm_eV": 2.69, "onset_above_band_gap_eV": 0.34, "onset_of_direct_absorption_at_10_per_μm_eV": 2.72, "direct_absorption_at_589_nm_per_μm": 0, "efficiency_of_an_ideal_solar_cell_0.5_μm_thick_by_direct_absorption_percent": 8.2}, "ground_state": {"method": "r²SCAN+rVV10", "program": "dft", "energy_above_hull_meV_per_atom": 42, "magnetic_order": "ferromagnetic", "kind_of_order_is_decided_in_this_method": false}, "notes_on_the_results": {"notes": ["Every transition is moved up by 2.17 eV, which makes the least direct gap 2.57 eV, as in HSE06. The band gap in HSE06 is 2.35 eV, and without phonons nothing is absorbed between the two.", "The transition across r²SCAN+rVV10's least direct gap, at a point near k = (0.33, 0.34, 0.38), is forbidden or nearly so: its Kane energy 2|p|²/m is under 0.01 eV. The first transition at that point whose mean Kane energy is 1 eV or more lies 3.00 eV higher.", "Some polarisation reaches 1 per μm at 2.68 eV, and at 3.37 eV all of them do, a spread of 0.68 eV. By axis, it is first reached at 2.68 eV across c and 3.37 eV along c.", "Up to 10 eV, the mean ε₂, smoothed by 0.1 eV, has peaks of 10 at 2.8 eV, 0.44 at 4.3 eV and 4.4 at 6.4 eV.", "The mean index rises by 0.5545 from 656 to 486 nm, for an Abbe number of 2.5, which doesn't count, since the crystal absorbs at or near those wavelengths.", "Sunlight (AM1.5G) offers 8.1 mA/cm² above the band gap of 2.35 eV, of which a film 500 nm thick on a mirror, with no reflection at its front, absorbs 4.4 by direct transitions. With only the radiative loss of a perfect absorber with that gap, a film's efficiency would be 8.2%. That is as uncertain as the absorption near the edge.", "The shift exceeds the gap that it corrects, so the strength of the absorption near the edge is uncertain. Where that absorption is strong, the index is uncertain too, even at long wavelengths. In a magnet one shift for all transitions is crude, and those within an ion's own shell, which colour many such crystals, are missing. With uranium, spin–orbit coupling could lower the edge by anything from almost nothing to about 1.2 eV, and no value from this spectrum is corrected for that. If p, d or f levels of uranium form a band edge, spin–orbit coupling mixes them, which can brighten a weak or forbidden transition, though not one that parity forbids, and can shrink the spread between polarisations. r²SCAN+rVV10 misplaces the f levels of uranium, so the transitions from or to them are unreliable.", "The remaining notes are on the crystal's structure and ground state.", "The magnetic order is undecided, since the lowest states are too close to rank with confidence."]}, "run_times": {"this_property": ["HSE06 single point with band energies, 2 runs (14 atoms, 16 k-points, bands at 4 k-points, spin-polarised): 4.1 to 20 min each on 16 vCPUs.", "PBEsol+U single point, 3 runs (14 atoms, 9 k-points, spin-polarised): 35 s to 3.1 min each on 4 vCPUs (Intel Xeon), summing to 5.1 min.", "PBEsol+U search for the lowest filling of the orbitals (14 atoms, 9 k-points, spin-polarised, light settings): 7.2 min on 4 vCPUs (Intel Xeon).", "r²SCAN+rVV10 single point with independent-particle optics, 2 runs (14 atoms, 98 k-points, spin-polarised): 65 s (1 k-point for the optics, 61 empty bands) and 4.8 min (126 empty bands, k·p interpolation between the k-points) on 16 vCPUs (AMD EPYC).", "Together these used 8.8 vCPU-hours."]}}